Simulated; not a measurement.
{"material": "amorphous C₈₃H₁₇ at 1.898 g/cm³", "family": "covalent amorphous films", "design": {"base": "C", "second": "H", "second_percent": 17, "third": null, "third_percent": 0, "fourth": null, "fourth_percent": 0, "packing": 61}, "nominal_atomic_percent": {"C": 83.0, "H": 17.0}, "method": "One cell of this glass, which learned potentials quenched from the melt and DFT then relaxed. One cell's values scatter about the glass's. Springs hindered gas molecules from forming while it was hot, and where there is Si they also hinder any O from bonding to C or H. The density is an input. So fast a quench leaves far more dangling bonds than a real film has, and the composition may really crystallise or unmix. VASP then calculated the cells in r²SCAN+rVV10 at one k-point, without spin. A cell counts as relaxed if no force is over 0.15 eV/Å. A learned potential proposes how the ions follow a strain or a field, and directions in which it slides are pinned. That can leave one cell's modulus a fifth too high. The moduli are Voigt's averages, an upper bound. Neighbours are counted within 0.4 Å of the sum of their covalent radii but not across four-membered rings, and their means are over the atoms other than hydrogen. The mean bond length averages each kind of bond's median, and leaves out bonds to hydrogen. The formation energy is from the elements' crystals and molecules, whose runs had their own cutoff and k-meshes, with no correction. The electrons' responses are plain r²SCAN's. The spectrum is of independent electrons on a finer mesh, with the empty bands raised by HSE06's shift. The index is at 633 nm, from ε∞ in a finite field, with that spectrum's dispersion. A defect's absorption can pull a cell's index below √ε∞.", "check_against_measurements": {"summary": "Against measurements on deposited films, at their measured densities, this method's mean error, and its root-mean-square error in a change, were: Young's modulus 15% high and 31% (9 cases, and 4 with no value); index 31% high and 76% (10 cases, and 7 with no value); dielectric constant κ 4% low and 23% (13 cases, and 1 with no value). Over amorphous materials of all sorts, they were 1% high and 2% for 50 bond lengths, and 1% high and 13% for 53 coordination numbers. The index did no better than predicting no change. No formation energy or thermal conductivity was compared.", "properties": {"Young's modulus": {"bar": "missed, with an error in a change of 31%, against a bar of 22% and 143% for predicting no change", "least_change_taken_as_resolved": "37%"}, "dielectric constant κ": {"bar": "missed, with an error in a change of 23%, against a bar of 15% and 40% for predicting no change", "least_change_taken_as_resolved": "27%"}, "mean bond length": {"bar": "missed, with an error in a change of 2.7% among films, against a bar of 2% and 22% for predicting no change", "least_change_taken_as_resolved": "4%"}, "mean coordination number": {"bar": "missed, with an error in a change of 13% (15% among films), against a bar of 10% and 69% for predicting no change", "least_change_taken_as_resolved": "17%"}}, "failed": {"refractive index": "an error in a change of 76%, against a bar of 3.5% and 18% for predicting no change"}}, "atoms_in_the_cell": {"C": 96, "H": 20}, "density_g_per_cm3": 1.898, "youngs_modulus_gpa": 189.747, "mean_coordination": 3.146, "mean_bond_length_angstrom": 1.439, "formation_energy_ev_per_atom": 0.348, "pressure_gpa": -0.27, "bulk_modulus_gpa": 126.207, "shear_modulus_gpa": 75.934, "failures": [], "structure_from_the_learned_potential": {"cubic_cell_side_angstrom": 10.087, "positions_angstrom": {"C": [[4.075, 3.679, 7.043], [3.199, 1.418, 7.749], [2.54, 9.176, 4.404], [4.696, 7.589, 4.594], [6.522, 2.928, 4.321], [7.716, 7.676, 8.986], [9.74, 9.503, 1.25], [3.04, 7.828, 1.614], [1.381, 8.22, 4.264], [5.498, 6.667, 0.772], [6.897, 0.501, 4.584], [0.357, 8.497, 5.396], [7.068, 5.238, 2.468], [3.024, 0.457, 8.72], [3.216, 0.842, 10.028], [6.093, 4.2, 10.05], [4.299, 0.862, 5.715], [2.536, 4.444, 9.434], [5.694, 5.445, 2.873], [2.631, 5.302, 8.309], [6.008, 8.064, 4.576], [0.685, 8.132, 6.783], [7.984, 0.544, 3.662], [1.251, 3.988, 3.084], [1.96, 6.897, 4.462], [3.065, 3.153, 9.267], [0.425, 2.65, 5.38], [1.631, 7.151, 7.007], [6.168, 9.208, 0.061], [6.2, 5.708, 10.052], [6.854, 2.111, 9.271], [6.374, 1.737, 4.998], [4.87, 6.23, 2.011], [4.04, 8.607, 0.9], [5.373, 1.85, 6.055], [7.432, 2.921, 3.233], [2.994, 6.137, 3.641], [8.73, 3.337, 7.569], [4.105, 10.035, 0.667], [8.113, 1.724, 2.925], [0.551, 1.371, 6.269], [5.471, 3.063, 0.701], [1.158, 6.816, 9.429], [8.817, 6.286, 7.505], [7.334, 9.002, 9.371], [9.959, 8.535, 8.035], [0.873, 2.6, 3.869], [1.791, 3.784, 1.66], [4.935, 3.284, 6.026], [3.677, 5.055, 7.258], [7.816, 4.121, 2.57], [5.882, 1.783, 0.19], [8.705, 1.985, 7.706], [3.632, 6.029, 6.045], [0.62, 8.154, 9.428], [2.263, 6.525, 5.874], [4.562, 6.293, 7.158], [4.691, 9.849, 5.033], [6.897, 3.525, 9.114], [1.84, 6.445, 8.25], [3.521, 2.748, 7.992], [9.481, 5.932, 6.414], [0.916, 8.474, 2.87], [8.992, 9.603, 3.705], [6.038, 9.476, 4.789], [8.135, 10.057, 8.71], [1.766, 4.735, 0.537], [7.769, 1.351, 8.584], [2.436, 2.564, 1.462], [5.576, 3.933, 4.88], [7.791, 4.121, 8.244], [3.053, 0.969, 6.405], [5.313, 8.076, 0.525], [9.824, 9.263, 2.624], [5.228, 5.108, 4.183], [9.272, 9.092, 5.013], [1.848, 1.5, 3.593], [5.459, 0.374, 0.393], [7.85, 5.505, 8.242], [3.815, 8.768, 4.708], [9.714, 1.03, 7.255], [10.006, 5.526, 5.299], [2.038, 0.464, 4.484], [0.692, 8.793, 0.598], [2.967, 2.208, 0.195], [1.354, 5.634, 4.984], [3.559, 6.704, 2.345], [9.346, 9.89, 8.008], [2.55, 1.555, 2.433], [7.136, 6.3, 9.124], [1.076, 5.965, 0.461], [1.626, 8.287, 1.709], [4.227, 6.117, 4.637], [1.823, 0.758, 5.881], [2.186, 4.79, 3.998], [8.812, 7.566, 8.13]], "H": [[1.032, 3.399, 5.898], [4.836, 3.195, 1.56], [9.525, 3.84, 7.057], [8.751, 4.1, 2.02], [5.786, 1.599, 7.044], [8.809, 1.753, 2.096], [7.511, 6.071, 1.933], [2.87, 4.082, 4.474], [8.907, 9.971, 0.765], [3.247, 0.755, 2.253], [4.398, 7.065, 7.899], [0.458, 6.291, 1.285], [0.324, 4.552, 2.992], [9.485, 2.995, 5.386], [2.986, 9.5, 8.437], [8.544, 9.316, 5.778], [10.068, 2.257, 3.347], [9.35, 5.141, 4.517], [5.595, 6.115, 6.892], [6.874, 7.433, 4.44]]}}, "structure_relaxed_by_dft": {"cubic_cell_side_angstrom": 10.087, "positions_angstrom": {"C": [[4.132, 3.687, 7.064], [3.214, 1.439, 7.758], [2.547, 9.167, 4.421], [4.709, 7.582, 4.608], [6.526, 2.917, 4.315], [7.704, 7.673, 8.933], [9.718, 9.479, 1.229], [3.021, 7.796, 1.611], [1.393, 8.224, 4.248], [5.492, 6.665, 0.767], [6.905, 0.497, 4.575], [0.362, 8.512, 5.385], [7.068, 5.259, 2.474], [3.011, 0.452, 8.718], [3.194, 0.811, 10.031], [6.093, 4.2, 10.05], [4.342, 0.861, 5.763], [2.531, 4.43, 9.436], [5.698, 5.462, 2.869], [2.612, 5.283, 8.297], [6.018, 8.048, 4.576], [0.718, 8.166, 6.777], [7.982, 0.532, 3.64], [1.224, 3.98, 3.084], [1.952, 6.887, 4.46], [3.086, 3.145, 9.29], [0.44, 2.687, 5.407], [1.632, 7.163, 6.996], [6.167, 9.204, 0.033], [6.206, 5.704, 10.041], [6.888, 2.107, 9.3], [6.397, 1.735, 5.001], [4.868, 6.229, 2.015], [4.048, 8.605, 0.945], [5.423, 1.837, 6.102], [7.432, 2.913, 3.202], [2.992, 6.113, 3.644], [8.825, 3.337, 7.645], [4.114, 10.014, 0.67], [8.106, 1.718, 2.892], [0.59, 1.407, 6.292], [5.462, 3.075, 0.694], [1.127, 6.79, 9.412], [8.824, 6.259, 7.48], [7.325, 8.999, 9.339], [9.965, 8.533, 8.012], [0.828, 2.604, 3.877], [1.767, 3.768, 1.661], [4.981, 3.283, 6.068], [3.685, 5.059, 7.261], [7.808, 4.122, 2.551], [5.884, 1.779, 0.194], [8.756, 1.987, 7.735], [3.617, 6.014, 6.056], [0.608, 8.136, 9.39], [2.241, 6.505, 5.863], [4.546, 6.321, 7.175], [4.71, 9.85, 5.051], [6.936, 3.513, 9.142], [1.818, 6.422, 8.231], [3.569, 2.749, 8.024], [9.4, 5.877, 6.352], [0.905, 8.469, 2.86], [8.968, 9.58, 3.681], [6.056, 9.47, 4.795], [8.14, 10.055, 8.688], [1.749, 4.715, 0.541], [7.793, 1.35, 8.592], [2.41, 2.533, 1.476], [5.602, 3.933, 4.874], [7.861, 4.106, 8.302], [3.099, 0.981, 6.414], [5.322, 8.068, 0.551], [9.816, 9.244, 2.61], [5.233, 5.089, 4.193], [9.262, 9.079, 5.001], [1.745, 1.457, 3.592], [5.462, 0.373, 0.381], [7.917, 5.484, 8.288], [3.824, 8.777, 4.729], [9.757, 1.038, 7.275], [9.948, 5.628, 5.199], [1.996, 0.45, 4.508], [0.658, 8.751, 0.58], [2.954, 2.182, 0.211], [1.324, 5.622, 4.975], [3.543, 6.688, 2.336], [9.367, 9.891, 8.012], [2.469, 1.503, 2.434], [7.157, 6.292, 9.13], [1.048, 5.947, 0.453], [1.601, 8.253, 1.691], [4.222, 6.109, 4.641], [1.848, 0.77, 5.89], [2.175, 4.773, 3.997], [8.791, 7.576, 8.059]], "H": [[1.076, 3.44, 5.894], [4.816, 3.208, 1.551], [9.658, 3.841, 7.193], [8.732, 4.1, 1.976], [5.874, 1.583, 7.076], [8.829, 1.747, 2.082], [7.507, 6.069, 1.898], [2.846, 4.045, 4.477], [8.867, 9.933, 0.753], [3.14, 0.671, 2.261], [4.353, 7.09, 7.918], [0.405, 6.26, 1.268], [0.295, 4.549, 2.999], [9.502, 3.051, 5.448], [2.996, 9.498, 8.407], [8.537, 9.314, 5.772], [9.986, 2.307, 3.391], [9.311, 5.695, 4.311], [5.59, 6.176, 6.911], [6.886, 7.416, 4.43]]}}, "run_times": ["melt and quenches on learned NEPs in LAMMPS, and an anneal on PET-MAD-S 1.6, 6 runs (110 to 117 atoms): 6,077 to 9,390 s each on 4 vCPUs (AMD EPYC).", "r²SCAN+rVV10 relaxation in VASP, 5 runs (116 to 117 atoms): 259 to 521 s each on 16 vCPUs (AMD EPYC).", "r²SCAN response to a field in VASP, with no result, 3 runs: 37 to 4,838 s each on 16 vCPUs (AMD EPYC, Intel Xeon).", "r²SCAN+rVV10 elastic constants in VASP, 5 runs (116 to 117 atoms): 586 to 855 s each on 16 vCPUs (AMD EPYC).", "HSE06 levels in VASP, 4 runs (116 to 117 atoms): 53 to 772 s each on 16 vCPUs (AMD EPYC, Intel Xeon).", "r²SCAN optical spectrum in VASP, 4 runs (116 to 117 atoms): 353 to 602 s each on 16 vCPUs (AMD EPYC).", "r²SCAN response to a field in VASP (117 atoms): 3,220 s on 16 vCPUs (AMD EPYC).", "a step, with no result: 9,047 s on 16 vCPUs (AMD EPYC).", "r²SCAN+rVV10 force constants in VASP (117 atoms): 616 s on 16 vCPUs (AMD EPYC)."]}